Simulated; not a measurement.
{"formula": "Pd2Ag4Au3", "space_group": "C2/m", "property": "plasma frequency and Fermi velocity", "method": {"name": "r²SCAN", "program": "The DFT code and BoltzTraP2 26.3.1", "known_error": "In our tests on 28 metals, its plasma frequencies missed the measured ones by 13% in the median and were mostly too high, most of all in the magnets Fe and FeSn, at 1.7 and 2.6 times the measured."}, "notes": ["BoltzTraP2 interpolated the bands from 9182 irreducible k-points. The sums over the Fermi surface are at 300 K, without spin–orbit coupling. The plasma frequency is Drude's, unscreened. All electrons are taken to have one mean free path λ, which isn't calculated. Correlations that make electrons heavier are left out."], "values": {"plasma_frequency_eV": 6.09, "rms_fermi_velocity_1e5_m_per_s": 9.44, "resistivity_times_mean_free_path_1e-16_ohm_m2": 13.1, "lowest_plasma_frequency_eV": 5.91, "highest_plasma_frequency_eV": 6.27, "resistivity_times_mean_free_path_along_best_axis_1e-16_ohm_m2": 12.5, "resistivity_times_mean_free_path_along_worst_axis_1e-16_ohm_m2": 13.6}, "structure": {"cell": {"a": 12.274, "b": 4.11, "c": 6.324, "beta": 109.03}, "sites": [["Pd", "4i", 0.3329, 0, 0.0002], ["Ag", "4i", 0.2226, 0, 0.3294], ["Ag", "4i", 0.4449, 0, 0.6692], ["Au", "2a", 0, 0, 0], ["Au", "4i", 0.1135, 0, 0.672]], "relaxed_in": "r²SCAN", "starting_structure": "a calculated one from the Alexandria database"}, "ground_state": {"method": "r²SCAN", "program": "dft", "energy_above_hull_meV_per_atom": 4, "magnetic_order": "none"}, "notes_on_the_results": {"notes": ["The plasma frequency is 6.27 eV at 9° from [101], 6.10 at 21° from c and 5.91 along b, with a root mean square of 6.09. On their own k-mesh, these sums have 0.27 states per eV and atom at the Fermi level.", "The resistivity times λ is 12.5 × 10⁻¹⁶ Ω m² at 7° from the normal to the bc plane, 13.2 at 7° from c and 13.6 along b, with a harmonic mean of 13.1."]}, "run_times": {"this_property": ["r²SCAN single point with band energies, 20 runs (9 atoms, 336 k-points): from 14 s (bands at 537 k-points) to 28 s (bands at 1,020 k-points) on 16 vCPUs, summing to 7.1 min.", "BoltzTraP2, band interpolation and Boltzmann transport, 4 runs (9 atoms, 5 bands): from 11 s (429 irreducible k-points) to 59 s (3,094 irreducible k-points) on 4 vCPUs (AMD EPYC), summing to 93 s.", "BoltzTraP2, band interpolation and Boltzmann transport (9 atoms, 5 bands, 9,182 irreducible k-points): 3.9 min on 32 vCPUs (AMD EPYC).", "Together these used 4.1 vCPU-hours."]}}